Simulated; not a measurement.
{"formula": "Rb2ZrS3", "space_group": "Cmcm", "property": "lattice thermal conductivity", "of": {"temperature_K": 300}, "method": {"name": "harmonic phonons by finite displacements in r²SCAN+rVV10", "program": "Our DFT code for the forces and phonopy 4.13 for the interpolation, with our own scripts for the force constants and sums", "known_error": "In our tests of r²SCAN, 11 of 136 crystals with a measured structure had an imaginary mode, and in 7 crystals whose lowest mode was at 20i to 73i cm⁻¹, VASP's lay within 9 cm⁻¹ of it."}, "notes": ["Wavevectors q are in the reciprocal axes of the conventional cell.", "The remaining notes are on the crystal's structure and ground state.", "The gap in r²SCAN+rVV10 is typically 20 to 30% too narrow, by our tests."], "caution": "Some of these results are doubtful; see the notes after them.", "values": {"conductivity_W_per_m_K": null}, "structure": {"cell": {"a": 12.181, "b": 8.785, "c": 6.828}, "sites": [["Rb", "8g", 0.1573, 0.1635, 0.25], ["Zr", "4c", 0, 0.586, 0.25], ["S", "4c", 0, 0.8534, 0.25], ["S", "8e", 0.3595, 0, 0]], "relaxed_in": "r²SCAN+rVV10", "starting_structure": "a calculated one, made by putting other elements into a structure from the Materials Project or the Crystallography Open Database and relaxing it with the learned potential PET-OMat"}, "ground_state": {"method": "r²SCAN+rVV10", "program": "our DFT code", "energy_above_hull_meV_per_atom": 0, "magnetic_order": "none"}, "notes_on_the_results": {"notes": ["No conductivity was calculated, since the Boltzmann equation needs every phonon to be real.", "There are imaginary modes at 1 of the 6 wavevectors that were calculated. The lowest calculated mode is 29i cm⁻¹ at the zone-boundary point q = (1, 0, 0). It has 66% of its kinetic energy on S and 25% on Rb, and moves the atoms mostly along c. S moves furthest. So the crystal would distort at 0 K, unless zero-point motion prevents it. Heat can make such a structure stable, which harmonic phonons can't show."]}, "run_times": {"this_property": ["Our DFT code, r²SCAN+rVV10 single point (12 atoms, 64 k-points): 28 s on 4 vCPUs (Intel Xeon).", "Our DFT code, r²SCAN+rVV10 single point, 48 runs: from 7 s (12 atoms, 64 k-points) to 36 s (24 atoms, 32 k-points) on 16 vCPUs, summing to 18 min.", "Our DFT code, r²SCAN DFPT permittivity and Born charges with their ground state (12 atoms, 36 k-points, further k-points of its own for the field's response): 40 s on 16 vCPUs (Intel Xeon).", "phonopy, phonon spectrum and thermal properties from given force constants (12 atoms): 3 s on 4 vCPUs (AMD EPYC).", "phonopy, phonon density of states from given force constants (12 atoms): 2 s on 4 vCPUs (AMD EPYC).", "Together these used 5.0 vCPU-hours."]}}